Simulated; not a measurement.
{"formula": "NaAg2AlF6", "space_group": "R-3", "property": "spin–orbit splittings at the band edges", "method": {"name": "r²SCAN with spin–orbit coupling", "program": "dft", "known_error": "In our tests on 11 semiconductors with no atom heavier than tellurium, r²SCAN's split-off energies were typically 5% under the measured ones (in Carrier and Wei, arXiv:cond-mat/0403409), while its gaps are usually too narrow, and its spin splittings have had only one test against measurement (Sakano et al., arXiv:1205.3005)."}, "notes": ["The bands, and so the gap, were made self-consistent with spin–orbit coupling, with no atom moved.", "The crystal has an inversion, which with time reversal keeps every level twofold, so no band's spins are split.", "Coordinates of k are in the reciprocal axes of the conventional cell.", "The remaining notes are on the crystal's structure and ground state.", "r²SCAN puts Cu's and Ag's filled d levels too high, so such a compound's gap is typically 1 to 2 eV too narrow, and can close."], "values": {"r²SCAN_gap_without_the_coupling_eV": 2.91, "r²SCAN_gap_with_the_coupling_eV": 2.79, "valence_top_at": "near k = (0.5, −0.42, 0.79)", "conduction_bottom_at": "Γ", "valence_spin_splitting_meV": 0, "valence_spin_splitting_coefficient_α_eV_Å": 0, "conduction_spin_splitting_meV": 0, "conduction_spin_splitting_coefficient_α_eV_Å": 0}, "structure": {"cell": {"a": 5.623, "c": 13.551}, "sites": [["Na", "3a", 0, 0, 0], ["Ag", "6c", 0, 0, 0.2513], ["Al", "3b", 0, 0, 0.5], ["F", "18f", 0.0412, 0.4456, 0.2434]], "relaxed_in": "r²SCAN", "starting_structure": "a calculated one, made by putting other elements into a structure from the Materials Project or the Crystallography Open Database and relaxing it with the learned potential PET-OMat"}, "ground_state": {"method": "r²SCAN", "program": "dft", "energy_above_hull_meV_per_atom": 0, "magnetic_order": "none"}, "notes_on_the_results": {"notes": ["Without the coupling, neither edge is a threefold level that lies clear of the other bands, so no split-off energy is given."]}, "run_times": {"this_property": ["r²SCAN+SOC single point with band energies (10 atoms, 4×4×4 k-mesh, with a search for the band edges over many further k-points): 7 s on 16 vCPUs (Intel Xeon)."]}}